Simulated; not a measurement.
{"formula": "Rb6ZnBr8", "space_group": "R-3", "property": "refractive index and optical absorption", "method": {"name": "r²SCAN+rVV10 by independent particles, moved to HSE06's gap, without excitons, local fields, phonons or spin–orbit coupling", "program": "dft", "known_error": "In our tests on 54 crystals with direct gaps over 1.2 eV, it missed the refractive index measured below the gap by 3% on average, while Abbe numbers were about a quarter too high, and absorption near the edge was often only half the measured."}, "notes": ["The onsets rest on HSE06's gap, which is too narrow in such halides, and leave out excitons, which lower a real edge and so take back part of that error. In our tests on five, that gap lay from 1.5 eV under the measured edge of absorption to 0.3 above it.", "The remaining notes are on the crystal's structure and ground state.", "The gap of a halide in r²SCAN+rVV10 is typically 25 to 35% too narrow, by our tests."], "caution": "Some of these results are doubtful; see the notes after them.", "values": {"refractive_index_at_long_wavelengths": 1.7, "electronic_permittivity": 2.88, "refractive_index_at_589_nm": 1.73, "birefringence_at_long_wavelengths": 0.001, "birefringence_at_589_nm": 0.001, "abbe_number": 33, "onset_of_direct_absorption_at_1_per_μm_eV": 4.72, "onset_above_band_gap_eV": 0.03, "onset_of_direct_absorption_at_10_per_μm_eV": 5.05, "direct_absorption_at_589_nm_per_μm": 0, "efficiency_of_an_ideal_solar_cell_0.5_μm_thick_by_direct_absorption_percent": 0.0}, "structure": {"cell": {"a": 9.778, "c": 19.316}, "sites": [["Rb", "18f", 0.0213, 0.4089, 0.9182], ["Zn", "3a", 0, 0, 0], ["Br", "6c", 0, 0, 0.3484], ["Br", "18f", 0.0092, 0.2286, 0.0793]], "relaxed_in": "r²SCAN+rVV10", "starting_structure": "a guess, made by putting other elements into a known structure and scaling its cell"}, "ground_state": {"method": "r²SCAN+rVV10", "program": "dft", "energy_above_hull_meV_per_atom": 70, "magnetic_order": "none"}, "notes_on_the_results": {"notes": ["Every transition is moved up by 0.72 eV, which makes the least direct gap 4.71 eV, as in HSE06. The band gap in HSE06 is 4.69 eV, and without phonons nothing is absorbed between the two.", "The transition across r²SCAN+rVV10's least direct gap, at Γ, is allowed: its Kane energy 2|p|²/m is 2.95 eV, as a mean over polarisations (4.4 across c and 0.00 along c). That is summed over the 2 transitions within about 0.03 eV of the lowest.", "Some polarisation reaches 1 per μm at 4.71 eV, and at 4.93 eV all of them do, a spread of 0.22 eV. By axis, it is first reached at 4.71 eV across c and 4.93 eV along c.", "Up to 12 eV, the mean ε₂, smoothed by 0.1 eV, has peaks of 1.0 at 5.2 eV, 4.1 at 7.0 eV, 3.9 at 8.2 eV and 3.4 at 10.3 eV.", "Spin–orbit coupling, which is left out, narrows the least direct gap by 0.18 eV, and may move the onsets by as much."]}, "run_times": {"this_property": ["HSE06 single point with band energies (15 atoms, 16 k-points, bands at 3 k-points): 36 s on 16 vCPUs (Intel Xeon).", "r²SCAN+rVV10 single point with independent-particle optics (15 atoms, 50 k-points, 152 bands, k·p interpolation between the k-points): 48 s on 4 vCPUs (Intel Xeon).", "r²SCAN+rVV10 single point with independent-particle optics (15 atoms, 50 k-points, 1 k-point for the optics, 43 empty bands): 32 s on 4 vCPUs (Intel Xeon).", "Together these used 15 vCPU-minutes."]}}